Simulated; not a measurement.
{"formula": "KCeBr3", "space_group": "C2/m", "property": "electric field gradients and quadrupole couplings", "method": {"name": "r²SCAN+U (U = 1 eV on Ce)", "program": "dft", "known_error": "In our tests on 74 crystals, none a known magnet or with a U, 83 quadrupole couplings lay typically 10% from the measured ones, but small ones can be far off, and in four salts with nearly degenerate d orbitals Fe's Mössbauer splittings were mostly 1.6 to 3 times too large."}, "notes": ["The gradients are for atoms at rest. Vzz is the tensor's principal value of largest size. A coupling is the size of eQVzz/h, for the isotope's tabulated quadrupole moment Q (Stone, IAEA, INDC(NDS)-0833, 2021). A site's number counts its element's sites in the structure's order.", "Spin–orbit coupling is left out, which can move the gradients at and beside Ce. In our tests it moved some heavy elements' by next to nothing, and Bi's in Bi₂Se₃ by over half.", "The gradients are those of the magnetic state, whose order, uneven filling of the orbitals or slight distortion can give a site a gradient or an asymmetry that the structure's symmetry forbids. Where it makes a site's atoms differ, the largest is given. An NQR line leaves out the hyperfine field of that order, which would split it.", "The remaining notes are on the crystal's structure and ground state.", "In our tests on UO₂, CeO₂ and CeF₃, the gap in r²SCAN+U was about 1 to 3 eV too narrow (against the measured gaps in Chen and Kaltsoyannis, J. Phys. Chem. C 126, 11426, 2022; Lukens et al., Chemical Science, 2023; and Itoh et al., Journal of Luminescence, 2009).", "r²SCAN+U can choose the wrong magnetic order, or give one to a crystal that really has none."], "caution": "Some of these results are doubtful; see the notes after them.", "structure": {"cell": {"a": 15.531, "b": 4.131, "c": 11.614, "beta": 107.06}, "sites": [["K", "4i", 0.0532, 0, 0.3701], ["Ce", "4i", 0.2607, 0, 0.1394], ["Br", "4i", 0.1049, 0, 0.9029], ["Br", "4i", 0.3487, 0, 0.7716], ["Br", "4i", 0.3862, 0, 0.3906]], "relaxed_in": "r²SCAN+U (U = 1 eV on Ce)", "starting_structure": "a calculated one from the Alexandria database"}, "values": {"sites": {"K": {"Vzz_1e21_V_per_m2": -0.24, "asymmetry": 0.36, "isotope": "39K", "quadrupole_coupling_size_MHz": 0.356, "highest_NQR_line_MHz": 0.182}, "Ce": {"Vzz_1e21_V_per_m2": null}, "Br1": {"Vzz_1e21_V_per_m2": 3.26, "asymmetry": 0.35, "Vzz_axis": "at 56° to its shortest bond (to Ce)", "isotope": "79Br", "quadrupole_coupling_size_MHz": 24.3, "highest_NQR_line_MHz": 12.4}, "Br2": {"Vzz_1e21_V_per_m2": -10.7, "asymmetry": 0.27, "Vzz_axis": "at 88° to its shortest bond (to Ce)", "isotope": "79Br", "quadrupole_coupling_size_MHz": 79.7, "highest_NQR_line_MHz": 40.3}, "Br3": {"Vzz_1e21_V_per_m2": 6.29, "asymmetry": 0.2, "Vzz_axis": "towards a neighbouring Ce", "isotope": "79Br", "quadrupole_coupling_size_MHz": 46.9, "highest_NQR_line_MHz": 23.6}}}, "ground_state": {"method": "r²SCAN+U", "program": "dft", "energy_above_hull_meV_per_atom": 31, "magnetic_order": "ferromagnetic", "kind_of_order_is_decided_in_this_method": false}, "notes_on_the_results": {"notes": ["In 10²¹ V/m², Vzz comes out as −2.23 (asymmetry 0.99) at Ce. That isn't given as a value, since the f shell may be partly filled, and this calculation can't be relied on for which of its orbitals are filled.", "By Löwdin's projections, Br1's p orbital along the axis of Vzz holds 1.78 electrons, and the two across it 1.80 each on average; Br2's p orbital along the axis of Vzz holds 1.91 electrons, and the two across it 1.80 each on average; Br3's p orbital along the axis of Vzz holds 1.82 electrons, and the two across it 1.91 each on average. These counts move charge from anions to cations, so they compare only between sites with like neighbours, and to about 0.03 electron. In our tests an imbalance of under 0.2 electron followed the gradient poorly.", "Where the asymmetry is near 1, Vzz's sign and axis say little.", "The remaining notes are on the crystal's structure and ground state.", "The lowest calculated mixture of competing phases rests on the fitted energy of Ce, with which that metal's compounds are usually off by 0.1 eV for each of its atoms, and seldom by over 0.3. Alloys and other metal-rich compounds of Ce are left out in r²SCAN+U, and one of them might lower the mixture.", "The magnetic order is undecided, since the lowest states are too close to rank with confidence.", "The gap depends on the order: in r²SCAN+U and on the same k-points, another state, with opposed spins and no net moment, has a gap that is 0.09 eV wider.", "The electrons with a U may settle in several states, and this is the lowest that a search found in this cell."]}, "run_times": {"this_property": ["r²SCAN+U single point with electric field gradients (10 atoms, 120 k-points, spin-polarised): 56 s on 16 vCPUs (Intel Xeon).", "r²SCAN+U single point (10 atoms, 120 k-points, spin-polarised): 83 s on 16 vCPUs (Intel Xeon).", "Together these used 37 vCPU-minutes."]}}